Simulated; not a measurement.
{"formula": "In5Al", "space_group": "P4/mmm", "property": "plasma frequency and Fermi velocity", "method": {"name": "r²SCAN", "program": "The DFT code and BoltzTraP2 26.3.1", "known_error": "In our tests on 28 metals, its plasma frequencies missed the measured ones by 13% in the median and were mostly too high, most of all in the magnets Fe and FeSn, at 1.7 and 2.6 times the measured."}, "notes": ["BoltzTraP2 interpolated the bands from 5887 irreducible k-points. The sums over the Fermi surface are at 300 K, without spin–orbit coupling. The plasma frequency is Drude's, unscreened. All electrons are taken to have one mean free path λ, which isn't calculated. Correlations that make electrons heavier are left out."], "values": {"plasma_frequency_eV": 9.35, "rms_fermi_velocity_1e5_m_per_s": 13.8, "resistivity_times_mean_free_path_1e-16_ohm_m2": 8.18, "lowest_plasma_frequency_eV": 8.8, "highest_plasma_frequency_eV": 9.61, "resistivity_times_mean_free_path_along_best_axis_1e-16_ohm_m2": 7.8, "resistivity_times_mean_free_path_along_worst_axis_1e-16_ohm_m2": 9.06}, "structure": {"cell": {"a": 3.232, "c": 14.153}, "sites": [["In", "1a", 0, 0, 0], ["In", "2g", 0, 0, 0.3543], ["In", "2h", 0.5, 0.5, 0.1759], ["Al", "1d", 0.5, 0.5, 0.5]], "relaxed_in": "r²SCAN", "starting_structure": "a calculated one from the Alexandria database"}, "ground_state": {"method": "r²SCAN", "program": "dft", "energy_above_hull_meV_per_atom": 89, "magnetic_order": "none"}, "notes_on_the_results": {"notes": ["The plasma frequency is 9.61 eV in the ab plane and 8.80 along c, with a root mean square of 9.35. On their own k-mesh, these sums have 0.43 states per eV and atom at the Fermi level.", "The resistivity times λ is 7.80 × 10⁻¹⁶ Ω m² in the ab plane and 9.06 along c, with a harmonic mean of 8.18."]}, "run_times": {"this_property": ["r²SCAN single point with band energies, 2 runs (6 atoms, 288 k-points): 6 s (bands at 63 k-points) and 9 s (bands at 144 k-points) on 4 vCPUs (AMD EPYC).", "r²SCAN single point with band energies, 11 runs (6 atoms, 288 k-points): from 7 s (bands at 360 k-points) to 19 s (bands at 1,962 k-points) on 16 vCPUs (AMD EPYC), summing to 2.2 min.", "BoltzTraP2, band interpolation and Boltzmann transport, 5 runs (6 atoms, 8 bands): from 15 s (63 irreducible k-points) to 43 s (2,175 irreducible k-points) on 4 vCPUs (AMD EPYC), summing to 1.8 min.", "BoltzTraP2, band interpolation and Boltzmann transport (6 atoms, 8 bands, 5,887 irreducible k-points): 5.1 min on 32 vCPUs (AMD EPYC).", "Together these used 3.4 vCPU-hours."]}}